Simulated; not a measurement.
{"formula": "Ag5(BF4)2F4", "space_group": "P-1", "property": "electronic permittivity and Born charges", "method": {"name": "HSE06 perturbation theory, with the ions held, on the structure from r²SCAN, in its magnetic order", "program": "dft", "known_error": "In our tests of HSE06 on 15 magnetic insulators, beside four in which it gave no value or didn't finish, the electronic permittivity was typically 6% from the measured one, and no crystal's mean error was much over 10%, except in two compounds of Eu, whose values were 20 and 51% too high, but no tested crystal had a moment on a 4d or 5d metal."}, "notes": ["The indices and the reflectance, at normal incidence, hold well below the gap and above the vibrations, and the polarisability is by Clausius and Mossotti's relation. A single permittivity is a mean over directions, and the single index and the reflectance follow from the mean electronic permittivity. The principal indices are listed lowest first, and the birefringence is their spread.", "Tensors have x along a and y in the plane of a and b, and a Born tensor is that of the atom at its site's listed position, with a row for each direction of the field. An element's sites are numbered in the structure's order.", "The structure's stability wasn't tested in HSE06.", "The remaining notes are on the crystal's structure and ground state.", "r²SCAN can choose the wrong magnetic order, or give one to a crystal that really has none."], "caution": "Some of these results are doubtful; see the notes after them.", "values": {"electronic_permittivity": 2.72, "refractive_index": 1.65, "principal_refractive_indices": [1.557, 1.687, 1.699], "birefringence": 0.142, "reflectance_below_the_gap": 0.06, "electronic_polarisability_Å3_per_formula_unit": 21.7, "electronic_permittivity_tensor": [[2.7, 0.15, 0.15], [0.15, 2.69, -0.14], [0.15, -0.14, 2.76]], "born_charges_e": [{"site": "Ag1", "mean": 2.15, "tensor": [[2.46, 0.32, 0.57], [0.22, 1.93, -0.51], [0.64, -0.54, 2.07]]}, {"site": "Ag2", "mean": 1.38, "tensor": [[1.19, 0.18, 0.02], [0.15, 1.5, 0.08], [-0.03, 0.03, 1.45]]}, {"site": "Ag3", "mean": 1.39, "tensor": [[1.56, -0.16, -0.07], [-0.07, 1.3, 0.01], [0.03, 0, 1.32]]}, {"site": "B", "mean": 2.47, "tensor": [[2.5, 0.02, 0.01], [0.06, 2.48, 0.02], [0.14, 0.1, 2.43]]}, {"site": "F1", "mean": -1.19, "tensor": [[-0.91, 0.05, -0.08], [0.07, -1.2, 0.46], [-0.14, 0.49, -1.47]]}, {"site": "F2", "mean": -0.99, "tensor": [[-1.14, 0.18, -0.26], [0.19, -0.78, 0.07], [-0.3, 0.06, -1.03]]}, {"site": "F3", "mean": -1.15, "tensor": [[-1.59, -0.23, -0.06], [-0.32, -1.11, -0.2], [-0.1, -0.18, -0.76]]}, {"site": "F4", "mean": -0.98, "tensor": [[-0.77, -0.12, 0.25], [-0.06, -1.08, 0.3], [0.19, 0.28, -1.09]]}, {"site": "F5", "mean": -1.01, "tensor": [[-1.07, -0.31, -0.17], [-0.34, -1.1, -0.31], [-0.18, -0.32, -0.86]]}, {"site": "F6", "mean": -1.0, "tensor": [[-1.0, 0.21, 0.09], [0.22, -0.98, -0.18], [0.06, -0.2, -1.02]]}]}, "structure": {"cell": {"a": 6.664, "b": 6.765, "c": 6.704, "alpha": 64.77, "beta": 68.29, "gamma": 71.3}, "sites": [["Ag", "1a", 0, 0, 0], ["Ag", "2i", 0.0849, 0.3416, 0.3177], ["Ag", "2i", 0.4454, 0.7853, 0.1844], ["B", "2i", 0.388, 0.7419, 0.6865], ["F", "2i", 0.0716, 0.7107, 0.2816], ["F", "2i", 0.2335, 0.8698, 0.5604], ["F", "2i", 0.193, 0.148, 0.0657], ["F", "2i", 0.2972, 0.5678, 0.8736], ["F", "2i", 0.4407, 0.8747, 0.765], ["F", "2i", 0.4206, 0.3482, 0.4526]], "relaxed_in": "r²SCAN", "starting_structure": "a calculated one from the Alexandria database"}, "ground_state": {"method": "r²SCAN", "program": "dft", "energy_above_hull_meV_per_atom": 14, "magnetic_order": "antiferromagnetic"}, "notes_on_the_results": {"notes": ["Where the gap without exact exchange is narrow or closed, as it is here, HSE06's electronic permittivity can be far off.", "The remaining notes are on the crystal's structure and ground state.", "The crystal's relaxation moved far from the starting structure.", "Without a U, the gap in r²SCAN of a compound with moments on an open d shell can be several times too narrow."]}, "run_times": {"this_property": ["HSE06 single point (38 atoms, 18 k-points, spin-polarised): 67 s on 16 vCPUs (AMD EPYC).", "HSE06 DFPT permittivity and Born charges with their ground state (38 atoms, 18 k-points, further k-points of its own for the field's response, spin-polarised): 19 min on 32 vCPUs (AMD EPYC).", "Together these used 11 vCPU-hours."]}}